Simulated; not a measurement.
{"formula": "KAs4O6(N3)", "space_group": "P6/mmm", "property": "elastic stiffness", "method": {"name": "r²SCAN, from the stresses under strains of about 1% with the atoms relaxed, at 0 K", "program": "dft", "known_error": "In our tests of r²SCAN on semiconductors and insulators without moments, the bulk modulus was typically 6% from the measured one (167 crystals), and the shear modulus 4%, mostly too high (57)."}, "notes": ["The constants are the independent ones, in Voigt's notation, with x along a and y in the plane of a and b.", "The first three moduli are a polycrystal's, as Hill's means of Reuss's and Voigt's bounds, and they give the sound speeds and the Debye temperature. The hydrostatic bulk modulus is a single crystal's, in the limit of zero pressure. The minimum conductivity is Cahill's estimate of what vibrations alone would carry in the same solid fully disordered, at high temperature, and isn't the crystal's.", "An elastically stable crystal can still have unstable vibrations.", "The remaining notes are on the crystal's structure and ground state.", "r²SCAN makes azides too stable beside N₂. So an azide can seem stable though the real one would release energy by giving off N₂.", "The gap in r²SCAN is typically 20 to 30% too narrow, by our tests."], "caution": "Some of these results are doubtful; see the notes after them.", "structure": {"cell": {"a": 5.237, "c": 9.551}, "sites": [["K", "1a", 0, 0, 0], ["As", "4h", "1/3", "2/3", 0.2714], ["O", "6i", 0.5, 0, 0.1698], ["N", "1b", 0, 0, 0.5], ["N", "2e", 0, 0, 0.3767]], "relaxed_in": "r²SCAN", "starting_structure": "a measured one from the Crystallography Open Database"}, "values": {"bulk_modulus_GPa": 40.4, "shear_modulus_GPa": 15.4, "young_modulus_GPa": 41.0, "poisson_ratio": 0.33, "elastically_stable": true, "elastic_constants_GPa": {"C11": 155, "C12": 62.0, "C13": 8.5, "C33": 29.1, "C44": 1.5}, "density_g_per_cm3": 3.49, "hydrostatic_bulk_modulus_GPa": 25.6, "bulk_modulus_bounds_GPa": [25.6, 55.3], "shear_modulus_bounds_GPa": [3.5, 27.3], "universal_anisotropy_index": 35, "bulk_over_shear_modulus": 2.62, "young_moduli_along_x_y_z_GPa": [129, 129, 28.4], "linear_compressibilities_along_x_y_z_per_TPa": [3.34, 3.34, 32.4], "longitudinal_sound_speed_km_per_s": 4.18, "transverse_sound_speed_km_per_s": 2.1, "mean_sound_speed_km_per_s": 2.36, "debye_temperature_K": 277, "minimum_lattice_thermal_conductivity_W_per_m_K": 0.73}, "ground_state": {"method": "r²SCAN", "program": "dft", "energy_above_hull_meV_per_atom": 99, "magnetic_order": "none"}, "notes_on_the_results": {"notes": ["The crystal is so anisotropic that its polycrystal's moduli are only a rough guide.", "Its softest strain costs so little that a small error could make it unstable, so the shear modulus, and all that follows from that, is rough."]}, "run_times": {"this_property": ["r²SCAN relaxation in a fixed cell for the elastic constants, 3 runs (14 atoms, 108 k-points): from 10 s (1 step) to 17 s (4 steps) on 4 vCPUs (AMD EPYC), summing to 42 s.", "r²SCAN relaxation in a fixed cell for the elastic constants, 2 runs (14 atoms, 108 k-points, 6 steps): 12 to 14 s each on 16 vCPUs (AMD EPYC).", "Together these used 9.7 vCPU-minutes."]}}